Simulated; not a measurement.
{"formula": "PbBiNpO6", "space_group": "P4_2nm", "property": "effective masses", "method": {"name": "r²SCAN without spin–orbit coupling or phonons, as the bare bands' conductivity masses, averaged over each edge's carriers at 300 K", "program": "The DFT code and BoltzTraP2 26.3.1"}, "notes": ["A carrier's mass is the harmonic mean over directions.", "The distance to the next band is the least at one k-point, among the states within 0.1 eV of the edge.", "A density-of-states mass gives the effective density of states at 300 K, and can lie under the conductivity mass where a band isn't parabolic.", "Values are capped at 50 mₑ. A heavier mass is only rough, and the interpolation's noise can make it far too light.", "In reality an actinide's 5f bands are much changed by spin–orbit coupling and by correlation, which are left out, so the figures for any edge that is made of them are only a rough guide.", "The remaining notes are on the crystal's structure and ground state.", "Where empty 5f levels set the gap, that in r²SCAN can be far narrower than a hybrid functional's, and we haven't tested it against measurement.", "With spin–orbit coupling a gap in r²SCAN is usually too narrow, so it needn't be nearer the real one than the gap without."], "caution": "Some of these results are doubtful; see the notes after them.", "values": {"electron_mass_mₑ": "over 50", "electron_masses_by_direction_mₑ": {"in the ab plane": "over 50", "along c": "over 50"}, "electron_density_of_states_mass_mₑ": 40, "effective_density_of_conduction_states_at_300_K_per_cm3": 6.2e+21, "conduction_bottom_at": "M", "distance_to_the_next_conduction_band_eV": 0.0, "hole_mass_mₑ": 1.4, "hole_masses_by_direction_mₑ": {"in the ab plane": 1.2, "along c": 2.3}, "hole_density_of_states_mass_mₑ": 1.4, "effective_density_of_valence_states_at_300_K_per_cm3": 4.1e+19, "valence_top_at": "A", "distance_to_the_next_valence_band_eV": 0.02}, "structure": {"cell": {"a": 5.206, "c": 11.503}, "sites": [["Pb", "2a", 0, 0, 0], ["Bi", "2a", 0, 0, 0.2941], ["Np", "2a", 0, 0, 0.6566], ["O", "4c", 0.1741, 0.1741, 0.5346], ["O", "4c", 0.1819, 0.1819, 0.7791], ["O", "4c", 0.1933, 0.1933, 0.1605]], "relaxed_in": "r²SCAN", "starting_structure": "a calculated one from the Alexandria database"}, "ground_state": {"method": "r²SCAN", "program": "dft", "energy_above_hull_meV_per_atom": 85, "magnetic_order": "none"}, "notes_on_the_results": {"notes": ["The conduction band comes within 0.02 eV of its bottom at A too.", "Electrons, whose edge lies at M: 180 mₑ in the ab plane and 20000 along c, with a harmonic mean of 270. Their band comes within 0.02 eV of that edge at A, where the gap counts as direct. Their density-of-states mass, with all bands and valleys, is 39.5 mₑ. Two bands meet at the edge, to within 5 meV.", "The gap of these bands, 0.71 eV, is well under HSE06's with spin–orbit coupling, 1.87, so their edges may be other states than the real ones, or have other shapes."], "on_the_method": {"known_error": "We have no test on bands as narrow as its electrons', whose masses depend strongly on the functional, and whose real carriers often hop as small polarons."}}, "run_times": {"this_property": ["r²SCAN single point with band energies, 2 runs (18 atoms, 72 k-points): 38 s (bands at 1 k-point) and 70 s (bands at 30 k-points) on 4 vCPUs (Intel Xeon).", "r²SCAN single point with band energies, 4 runs (18 atoms, 72 k-points): from 15 s (bands at 56 k-points) to 96 s (bands at 320 k-points) on 16 vCPUs, summing to 4.1 min.", "BoltzTraP2, band interpolation and Boltzmann transport (18 atoms, 4 bands, 138 irreducible k-points): 3 s on 4 vCPUs (AMD EPYC).", "Together these used 72 vCPU-minutes."]}}